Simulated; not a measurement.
{"formula": "Sn4SI6", "space_group": "C2/m", "property": "band gap", "method": {"name": "HSE06, without phonons or spin–orbit coupling, but for the values that name the coupling", "program": "dft", "known_error": "In our tests on 150 semiconductors to which it gave 1 to 4 eV, HSE06 missed the measured gap by 0.3 eV on average, and was up to about 1 eV too narrow in ionic ones."}, "notes": ["HSE06's band edges were sought on its k-mesh, at points where the ground state's bands lie at or near their edges, and where its own levels pointed to a narrower gap. So a place that symmetry doesn't fix is usually taken from those bands, and is only rough.", "The change that spin–orbit coupling makes to the gap is from HSE06 made self-consistent with it.", "HSE06's band edges weren't searched for again with the coupling, so its gap with that may really be narrower.", "In our tests on 16 gaps under 4 eV, HSE06 with the coupling was 0.2 eV narrower than measured on average, and it can be 1 eV narrower in an ionic crystal.", "Coordinates of k are in the reciprocal axes of the conventional cell."], "caution": "The crystal's structure or ground state is in some doubt; see the notes after the results.", "structure": {"cell": {"a": 14.187, "b": 4.409, "c": 25.246, "beta": 93.5}, "sites": [["Sn", "4i", 0.0359, 0, 0.2161], ["Sn", "4i", 0.1306, 0, 0.4834], ["Sn", "4i", 0.2048, 0, 0.6457], ["Sn", "4i", 0.2783, 0, 0.084], ["S", "4i", 0.2768, 0, 0.5518], ["I", "4i", 0.0611, 0, 0.899], ["I", "4i", 0.1377, 0, 0.3347], ["I", "4i", 0.3197, 0, 0.8179], ["I", "4i", 0.3568, 0, 0.9744], ["I", "4i", 0.3979, 0, 0.2519], ["I", "4i", 0.4307, 0, 0.4176]], "relaxed_in": "r²SCAN+rVV10", "starting_structure": "a measured one from the Crystallography Open Database"}, "values": {"band_gap_eV": 1.75, "gap_type": "indirect", "valence_top_at": "near k = (0.02, 0.21, −0.47)", "conduction_bottom_at": "zone-boundary point k = (1, 0, 0)", "least_direct_gap_eV": 1.83, "least_direct_gap_at": "zone-boundary point k = (1, 0, 0)", "band_gap_with_spin_orbit_eV": 1.62, "least_direct_gap_with_spin_orbit_eV": 1.7}, "ground_state": {"method": "r²SCAN+rVV10", "program": "dft", "energy_above_hull_meV_per_atom": 4, "band_gap_eV": 1.38, "band_gap_with_spin_orbit_eV": 1.26, "magnetic_order": "none"}, "notes_on_the_results": {"notes": ["The remaining notes are on the crystal's structure and ground state.", "The ground state's band edges weren't searched for again with spin–orbit coupling, so its gap with that may be too wide."]}, "run_times": {"this_property": ["HSE06 single point with band energies, 2 runs (22 atoms): 55 s (15 k-points, bands at 6 k-points) and 64 s (12 k-points, bands at 1 k-point) on 32 vCPUs (AMD EPYC).", "HSE06+SOC single point with band energies (22 atoms, 12 k-points, bands at 1 k-point): 4.8 min on 32 vCPUs (Intel Xeon).", "Together these used 3.6 vCPU-hours."]}}